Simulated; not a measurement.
{"step": "Ta((CH3)3CN)(N(CH3)2)* → Ta(N(CH3)2)* + (CH3)3CN*", "face": "Al₃Ta(110)", "about": "Part of a network of reactions for the thermal atomic layer deposition of Al3Ta on itself. The slab was cut from the crystal at rev-vdW-DF2's lattice (a = 3.846, c = 8.550 Å), and is 8.1 Å thick, with its lowest 57% of atoms held and Al outermost. In rev-vdW-DF2 it had the lowest surface energy of 23 endings of 9 low-index faces that aren't polar, each in its smallest cell, at chemical potentials midway between those of the film's equilibria with its two neighbouring solids. In rev-vdW-DF2's tests of this slab with Cl, CO and an adatom, a finer k-mesh than the energies' moved an energy of adsorption by up to 0.01 eV (0.7%), a wider cell (where the site was the same) by 0.01 eV (0.6%), and more held layers by 0.04 eV (2.3%), where the percentages are of those energies' mean size.", "method": "Plane-wave PAW DFT in our DFT code. rev-vdW-DF2 made the structures and vibrations, from starts that learned potentials proposed, and r²SCAN+rVV10, optB88-vdW and RPBE are single points on those structures. optB88-vdW is close kin to rev-vdW-DF2, so their agreement shows little, and RPBE has no dispersion, so it binds large fragments too weakly. A star marks what is adsorbed. Each fragment is alone in its cell on a clean face, where a film that grows is crowded and rough. Energies are electronic, with no zero-point energy unless they say so. The slab is Al66Ta18, with its lowest 48 atoms held, in a cell of 1.40 nm² by 27.5 Å, with a dipole correction. Its k-mesh is 2×2 shifted for structures and 3×3 for energies, which are extrapolated from a Gaussian smearing of 0.2 eV. Each energy had a search for lower electronic states. rev-vdW-DF2's also tested for a magnet, and the other methods have spin only where it found one. Wavenumbers are with the slab held still, so by the reduced mass the stretch of a bond to one of its atoms is too low, by up to about half where that atom is much the lighter. Reactants and products are each at their lowest found, and apart, from runs that aren't among those timed here. Atoms count as bonded within 1.22 times the sum of their covalent radii plus 0.1 Å, and hollows of different stacking aren't told apart.", "search": "The learned potential PET-MAD began 18 scans and 40 guesses with the bonds half made, and refined the lowest, which it also tried at 24 other places. Another learned potential climbed from 32 copies of the lowest tops. DFT tried 4 of the lowest paths, and a lower one may exist. Moves between sites and conformers are taken to be faster than the step. One calculator jumped between all these structures, which is the likely cause of any warning on its trajectory's energy.", "known_errors": ["Against 15 barriers of small molecules on Ru, Rh, Ir and NiAl, derived from measurements (three are those of functionals that match molecular beams, one of them RPBE), the mean absolute error was 0.41 eV (46% of the mean size) in rev-vdW-DF2, 0.50 (55%) in r²SCAN+rVV10, 0.35 (39%) in optB88-vdW and 0.16 (18%) in RPBE. On average rev-vdW-DF2 put the 7 from the gas 0.56 eV (77%) too low, the 5 splittings on the surface 0.29 eV (31%) too low and the 3 recombinations 0.28 eV (22%) too high. In rev-vdW-DF2, 29 differences between them of over 0.2 eV (0.87 on average) were 58% off, and 86% had the right sign. So rev-vdW-DF2 missed our pass mark (0.2 eV and 25%, with differences under 50% off and 85% right in sign). RPBE met it. Trends between faces are barely tested. No measured case had a halogen, a precursor or a large ligand, or was on Mo or a silicide.", "In all 26 whole reactions that were checked against tabulated enthalpies (of metal halides, carbonyls and RuO₄), all four methods put the way from the gaseous precursor to the film too far uphill, by a mean 1.6 to 1.9 eV a molecule (47% to 57% of the mean size). Their spread doesn't show this error, and how it's shared among the steps is unknown.", "A random 162 steps were searched again on PET-MAD alone, about three times as hard and from another seed. In rev-vdW-DF2 its top was over 0.1 eV lower (about 14% of a typical barrier) in 24, and that much higher in 11. Only 10 of the lower ones were converged saddles that lead to the products, and those were at most 0.5 eV lower.", "As a test of the program alone, VASP made r²SCAN+rVV10 single points on the same structures for 1099 steps of smaller fragments without spin. Its barriers differed from our DFT code's by a mean 0.004 eV (0.6% of their mean size), and by at most 0.03."], "outcome": "The top is a saddle that was converged on DFT's forces, with a negative curvature along its mode. DFT relaxations from its two sides gave the structures before and after it. Those could stop at 0.05 eV/Å, so either may be a shelf and no true minimum.", "top_above_the_reactants_eV": {"rev-vdW-DF2": 1.75, "r²SCAN+rVV10": 1.89, "optB88-vdW": 1.72, "RPBE": 1.73, "range": "0.17 eV, 10% of their mean size (0.17 eV without RPBE)"}, "reaction_energy_eV": {"rev-vdW-DF2": 1.04, "r²SCAN+rVV10": 1.07, "optB88-vdW": 1.01, "RPBE": 0.87, "range": "0.20 eV, 20% of their mean size (0.06 eV without RPBE)", "signs": "agree"}, "rates": {"about": "By transition-state theory, at kT/h over the highest in free energy of the top and the two sides, with no tunnelling, diffusion or count of equivalent paths. Where two fragments meet, a constant is per site, and is to be multiplied by both coverages. The adsorbate's atoms vibrate harmonically on a rigid slab, with imaginary modes and those under 50 cm⁻¹ raised to that, which understates the entropy of what is loosely bound.", "°C": [200, 300, 400], "forward": {"rev-vdW-DF2_zero_point_change_to_the_top_eV": -0.05, "rev-vdW-DF2_prefactor_over_the_top_at_300_°C_per_s": "8.1e+12", "log10_rate_constant_per_s": {"rev-vdW-DF2": [-5.2, -2.0, 0.2], "r²SCAN+rVV10": [-6.7, -3.3, -0.8], "optB88-vdW": [-4.9, -1.8, 0.4], "RPBE": [-5.0, -1.9, 0.4], "range": [1.8, 1.5, 1.2], "range_without_RPBE": [1.8, 1.5, 1.2]}}, "backward": {"rev-vdW-DF2_zero_point_change_to_the_top_eV": -0.03, "rev-vdW-DF2_prefactor_over_the_top_at_300_°C_per_s": "2.0e+12", "log10_rate_constant_per_s": {"rev-vdW-DF2": [5.1, 6.4, 7.2], "r²SCAN+rVV10": [3.9, 5.4, 6.4], "optB88-vdW": [5.1, 6.4, 7.3], "RPBE": [3.5, 5.1, 6.1], "range": [1.6, 1.3, 1.2], "range_without_RPBE": [1.2, 1.0, 0.9]}}}, "in_rev-vdW-DF2": {"apart": {"Ta((CH3)3CN)(N(CH3)2)*": "Ta to 4 Al and 1 Ta; N to 1 Al (×2)", "Ta(N(CH3)2)*": "Ta to 5 Al", "(CH3)3CN*": "N to 2 Al and 1 Ta"}, "along_the_path": {"before": {"eV_against_the_top_on_the_structures_mesh": -1.56, "parting_Ta1–N15_Å": 1.94, "bonded": "Ta to 4 Al and 1 Ta; N to 1 Al"}, "top": {"eV_against_the_top_on_the_structures_mesh": 0.0, "parting_Ta1–N15_Å": 3.4, "bonded": "Ta to 4 Al and 1 Ta; N to 2 Al"}, "after": {"eV_against_the_top_on_the_structures_mesh": -0.38, "parting_Ta1–N15_Å": 4.17, "bonded": "Ta to 4 Al and 1 Ta; N to 2 Al and 1 Ta"}}, "at_the_top": {"bonds_to_the_slab_Å": {"Ta1–Ta(s)": [2.65], "Ta1–Al(s)": [2.71, 2.81, 2.82, 2.97], "N15–Al(s)": [1.86, 1.86]}, "own_bonds_Å": {"C2–C6": 1.54, "C6–C7": 1.54, "C6–C11": 1.54, "C6–N15": 1.47, "Ta1–N20": 1.99, "C16–N20": 1.44, "Ta1–C21": 2.7, "N20–C21": 1.46}, "bader_charge_e": -1.63, "bader_charges_e": {"Ta1": 0.35, "C2": 0.02, "C6": 0.39, "C7": 0.01, "C11": 0.01, "N15": -1.77, "C16": 0.35, "N20": -1.13, "C21": 0.29}, "work_function_eV": {"clean": 4.01, "with_it": 3.47}, "d_band_centre_of_the_bonded_atoms_when_clean_eV": 0.47, "largest_move_of_a_slab_atom_Å": 0.26, "wavenumbers_cm-1": "55i 38 45 54 73 85 90 98 113 134 174 188 199 251 257 279 297 299 311 327 344 383 455 484 513 615 766 879 890 891 922 965 1000 1013 1036 1047 1100 1155 1156 1185 1197 1231 1319 1334 1359 1373 1384 1403 1408 1412 1417 1424 1426 1437 1443 1447 1458 2755 2832 2856 2896 2911 2911 2918 2936 2948 2973 2980 2982 2994 3000 3006", "structure_Å": "Ta1 0.00 0.00 1.28; C2 -2.25 1.28 3.57; H3 -1.20 0.98 3.34; H4 -2.93 0.47 3.28; H5 -2.30 1.43 4.66; C6 -2.58 2.57 2.79; C7 -1.56 3.66 3.14; H8 -1.56 3.87 4.22; H9 -0.54 3.35 2.85; H10 -1.80 4.59 2.60; C11 -3.99 3.04 3.20; H12 -4.03 3.28 4.27; H13 -4.74 2.26 2.99; H14 -4.26 3.94 2.63; N15 -2.54 2.26 1.35; C16 2.66 0.48 3.12; H17 3.43 -0.32 3.01; H18 2.95 1.33 2.49; H19 2.67 0.80 4.18; N20 1.35 0.00 2.74; C21 0.85 -1.06 3.61; H22 -0.12 -1.45 3.23; H23 1.53 -1.93 3.65; H24 0.67 -0.69 4.64; Ta(s) 0.22 0.12 -1.36; Al(s) 1.50 -2.04 0.07; Al(s) -1.14 2.32 0.14; Al(s) -1.26 -2.15 0.22; Al(s) 1.54 2.22 0.06; Al(s) -3.95 2.14 0.14"}}, "run_times": ["a search for a fragment's poses with the learned potential PET-MAD (108 atoms): 1,000 s on 16 vCPUs (AMD EPYC).", "a search for a step's saddles with the learned potential PET-MAD (108 atoms): 2,124 s on 16 vCPUs (AMD EPYC).", "rev-vdW-DF2 search for a saddle and its ends in our DFT code, with the learned potential PET-MAD choosing the steps, 2 runs (108 atoms): 521 to 1,240 s each on 16 vCPUs (AMD EPYC).", "rev-vdW-DF2 relaxation of a slab in our DFT code (84 atoms): 35 s on 16 vCPUs (AMD EPYC).", "rev-vdW-DF2 single point on a slab in our DFT code, with a search for lower electronic states, 3 runs (84 to 108 atoms): 17 to 859 s each on 16 vCPUs (AMD EPYC, Intel Xeon).", "r²SCAN+rVV10 single point on a slab in our DFT code, with a search for lower electronic states, 2 runs (84 to 108 atoms): 101 to 223 s each on 16 vCPUs (AMD EPYC).", "optB88-vdW single point on a slab in our DFT code, with a search for lower electronic states, 2 runs (84 to 108 atoms): 38 to 60 s each on 16 vCPUs (AMD EPYC).", "RPBE single point on a slab in our DFT code, with a search for lower electronic states, 2 runs (84 to 108 atoms): 43 to 115 s each on 16 vCPUs (AMD EPYC, Intel Xeon).", "searches for saddles and their ends with a learned potential, and not DFT (108 atoms): 10 s on one shared H100.", "rev-vdW-DF2 force constants of an adsorbate by finite differences in our DFT code, 4 runs (108 atoms): 600 to 765 s each on 16 vCPUs (AMD EPYC)."]}